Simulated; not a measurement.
{"formula": "Ba7SrTi8O24", "space_group": "I4mm", "property": "surface energy and band edges", "of": {"face": "(1 1 0)", "terminations": ["half a plane of O, with Ba3SrTi4O4 at 1.39 Å beneath it as cut", "half a plane of O, with Ba4Ti4O4 at 1.40 Å beneath it as cut"]}, "method": {"name": "r²SCAN on a slab, with HSE06 for the band edges that are marked so", "program": "dft", "known_error": "In our tests on ten faces, ionisation energies were on average 0.4 eV off in HSE06 and 0.8 in r²SCAN, and up to 1.1 and 1.7 too low (MgO), and seven faces' affinities 0.3 and 0.4 eV off on average, and up to 0.9 and 1.2; the surface energy is untested."}, "notes": ["The band edges are the crystal's own, and leave out the face's states in the gap, which either side may hold.", "The cut leaves half of one plane on each side, and a face that ends in a whole plane can have very different values.", "The slab's two sides differ, so its energy and stress are their means, and any pair of numbers is in the order of the terminations.", "The slab is bare and stoichiometric. A learned potential (PET-OMat) chose its cut and starting positions, from which r²SCAN relaxed it, with its middle held. A reconstruction may have been missed.", "The remaining notes are on the crystal's structure and ground state.", "The gap in r²SCAN is typically 20 to 30% too narrow, by our tests."], "caution": "Some of these results are doubtful; see the notes after them.", "values": {"mean_surface_energy_J_per_m2": 1.19, "ionisation_energy_eV": [6.21, 6.36], "electron_affinity_eV": [3.97, 4.12], "ionisation_energy_hse06_eV": [6.95, 7.11], "electron_affinity_hse06_eV": [3.63, 3.79], "filled_surface_states_above_valence_top_eV": 0.17, "mean_tensile_surface_stress_averaged_over_directions_N_per_m": 0.0, "outer_atoms_move_out_from_slab_middle_A": [{"O": {"least": -1.36, "greatest": -0.12}}, {"O": -0.18}]}, "structure": {"cell": {"a": 7.928, "c": 16.353}, "sites": [["Ba", "2a", 0, 0, 0], ["Ba", "2a", 0, 0, 0.2486], ["Ba", "2a", 0, 0, 0.4981], ["Ba", "4b", 0, 0.5, 0.2488], ["Ba", "4b", 0, 0.5, 0.499], ["Sr", "2a", 0, 0, 0.7528], ["Ti", "8c", 0.2482, 0.2482, 0.6292], ["Ti", "8c", 0.2489, 0.2489, 0.8774], ["O", "8c", 0.2455, 0.2455, 0.7406], ["O", "8c", 0.2494, 0.2494, 0.9894], ["O", "8d", 0.2466, 0, 0.8671], ["O", "8d", 0.2481, 0, 0.6189], ["O", "8d", 0.251, 0, 0.1201], ["O", "8d", 0.2511, 0, 0.3679]], "relaxed_in": "r²SCAN", "starting_structure": "an ordered model of a disordered alloy, made by putting other elements into a structure from the Materials Project or the Crystallography Open Database and relaxing it with the learned potential PET-OMat", "slab": {"atoms": 120, "thickness_A": 16.8, "surface_cell": {"a": 9.91, "b": 9.91, "gamma": 111.1}}}, "ground_state": {"method": "r²SCAN", "program": "dft", "energy_above_hull_meV_per_atom": 4, "magnetic_order": "none"}, "notes_on_the_results": {"notes": ["Relaxing forms new Ti–O bonds of 1.72 Å in place of severed ones.", "It moves O atoms by up to 2.8 Å, so the values are of a face that has rearranged, and may no longer end as it was cut.", "The cut breaks 22.9 Ba–O (2.79 to 2.95 Å), 8.7 Ti–O (1.97 to 2.00 Å) and 3.3 Sr–O (2.76 to 2.94 Å) bonds per nm², for the two new faces together."]}, "run_times": {"this_property": ["The learned potential PET-OMat, first guess at the structure, which DFT may not use (40 atoms): 13 s on 4 vCPUs (AMD EPYC).", "The learned potential PET-OMat, screening and relaxations of candidate slabs, 7 runs: from 84 s (at most 128 atoms, 1 face) to 10 min (at most 200 atoms, 6 faces) on 16 vCPUs, summing to 26 min.", "r²SCAN single point, 29 runs: from 27 s (40 atoms, 42 k-points) to 6.4 min (120 atoms, 49 k-points, cell with vacuum) on 16 vCPUs (AMD EPYC), summing to 80 min.", "r²SCAN single point, 4 runs (cell with vacuum): from 11 min (240 atoms, 24 k-points) to 13 min (200 atoms, 28 k-points) on 32 vCPUs (AMD EPYC), summing to 48 min.", "r²SCAN single point, 4 runs (40 atoms): from 38 s (3×3×3 k-mesh) to 72 s (36 k-points) on 4 vCPUs, summing to 3.9 min.", "r²SCAN relaxation in a fixed cell, 6 runs (cell with vacuum): from 72 s (80 atoms, 4 k-points, 9 steps) to 4.0 min (200 atoms, 3 k-points, 9 steps) on 16 vCPUs (AMD EPYC), summing to 14 min.", "r²SCAN single point with band energies, 3 runs (bands at 14 k-points, cell with vacuum): from 3.0 min (120 atoms, 9 k-points) to 9.0 min (200 atoms, 6 k-points) on 16 vCPUs (AMD EPYC), summing to 20 min.", "r²SCAN single point with band energies (40 atoms, 16 k-points, bands at 1 k-point): 14 s on 4 vCPUs (AMD EPYC).", "HSE06 single point with band energies (40 atoms, 16 k-points, bands at 3 k-points): 88 s on 16 vCPUs (AMD EPYC).", "HSE06 single point, 3 runs (cell with vacuum): from 31 min to 63 min (both of those: 120 atoms, 2 k-points) on 32 vCPUs, summing to 2.1 h.", "Together these used 132 vCPU-hours.", "These runs were for 10 cuts of its faces together."]}}